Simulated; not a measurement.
{"formula": "Mn3CoAl4", "space_group": "P4/mmm", "property": "surface energy and work function", "of": {"face": "(1 0 0)", "terminations": ["Mn3Co, with 4 Al at 1.41 Å beneath it as cut", "4 Al, with Mn3Co at 1.41 Å beneath it as cut"]}, "method": {"name": "r²SCAN on a slab", "program": "dft", "known_error": "In our r²SCAN tests on four faces of Fe and Ni, work functions were 0.25 to 1.0 eV too low, and Fe's mean surface energy matched measurement; other magnets' are untested."}, "notes": ["The slab was started in the crystal's magnetic order, and no other was tried at the face.", "The surface stress is rough: in our test on one face of a metal, it went from 0.8 to 1.9 N/m with the mesh and the thickness.", "The moments are sizes, for each element's outermost atoms, however deep those lie. Each is within a sphere whose radius is about 0.4 of its atom's shortest bond, so a change in that bond at the face changes the value by that alone.", "The slab's two sides differ, so its energy and stress are their means, and any pair of numbers is in the order of the terminations.", "The slab is bare and stoichiometric. A learned potential (PET-OMat) chose its cut and starting positions, from which r²SCAN relaxed it, with its middle held. A reconstruction may have been missed, and no other thickness was tried.", "The remaining notes are on the crystal's structure and ground state.", "r²SCAN puts the magnetic metals Cr, Fe and Co too low in energy beside many of their compounds, so one that has been made can seem unstable, most of all where that element is among its competing phases.", "r²SCAN can give a metal moments that are too large, or that the real one lacks, and can choose the wrong order.", "r²SCAN's large moments on Mn made several metals' volumes over 5% too large in our tests."], "structure": {"cell": {"a": 2.814, "c": 13.357}, "sites": [["Mn", "1a", 0, 0, 0], ["Mn", "2g", 0, 0, 0.2646], ["Co", "1b", 0, 0, 0.5], ["Al", "2h", 0.5, 0.5, 0.1334], ["Al", "2h", 0.5, 0.5, 0.3947]], "relaxed_in": "r²SCAN", "starting_structure": "a calculated one from the Alexandria database", "slab": {"atoms": 32, "thickness_A": 11.3, "surface_cell": {"a": 2.81, "b": 13.36, "gamma": 90.0}}}, "values": {"mean_surface_energy_J_per_m2": 2.06, "work_function_eV": [3.9, 3.68], "mean_tensile_surface_stress_averaged_over_directions_N_per_m": 1.4, "outer_atoms_move_out_from_slab_middle_A": [{"Mn": 0.06, "Co": 0.15}, {"Al": -0.07}], "moment_within_spheres_of_topmost_atoms_μB": [{"Mn": 3.91, "Co": 1.69}, {"Mn": 3.18, "Co": 0.78}], "their_moment_within_spheres_in_the_crystal_μB": [{"Mn": 3.12, "Co": 0.6}, {"Mn": 3.12, "Co": 0.6}]}, "ground_state": {"method": "r²SCAN", "program": "dft", "energy_above_hull_meV_per_atom": 10, "magnetic_order": "ferrimagnetic"}, "notes_on_the_results": {"notes": ["The cut breaks 31.9 Mn–Al (2.64 to 2.67 Å), 10.6 Al–Al (2.81 Å), 10.6 Co–Al (2.44 Å), 8.0 Mn–Mn (2.81 Å) and 2.7 Co–Co (2.81 Å) bonds per nm², for the two new faces together.", "Another cut of this face gives 2.09 J/m²."]}, "run_times": {"this_property": ["The learned potential PET-OMat, first guess at the structure, which DFT may not use (8 atoms): 14 s on 4 vCPUs (AMD EPYC).", "The learned potential PET-OMat, screening and relaxations of candidate slabs, 3 runs (at most 96 atoms): from 26 s (1 face) to 2.5 min (15 faces) on 16 vCPUs (AMD EPYC), summing to 3.5 min.", "r²SCAN relaxation in a fixed cell, 5 runs (spin-polarised, cell with vacuum): from 12 s (8 atoms, 169 k-points, 4 steps) to 78 s (40 atoms, 39 k-points, 4 steps) on 16 vCPUs, summing to 4.2 min.", "r²SCAN single point, 6 runs (spin-polarised): from 13 s (8 atoms, 2,000 k-points) to 96 s (32 atoms, 100 k-points, cell with vacuum) on 16 vCPUs, summing to 6.2 min.", "r²SCAN single point, 2 runs (8 atoms, 400 k-points, spin-polarised, cell with vacuum): 36 to 49 s each on 4 vCPUs (AMD EPYC).", "Together these used 3.8 vCPU-hours.", "These runs were for 5 cuts of its faces together."]}}